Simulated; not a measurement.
{"series": "Hf(MeCp)2(CH3)* → Hf(MeCp)2* + CH3* (MeCp is methylcyclopentadienyl, C6H7), on the clean faces of conductors", "what_changes": "the face", "about": "These values are gathered from the members' own records, and the series may have further members that aren't given here. A pair of members is compared in the methods that have both. The methods disagree on it if two put it in opposite orders, each by more than any stated margin, and it's otherwise too close to tell if one is within that margin. Signs are counted likewise. A percentage is null where the mean size is within the margin. Agreement between methods doesn't show that they're right.", "quantities": [{"quantity": "the reaction's energy, in eV", "methods_and_checks": ["Plane-wave PAW DFT. rev-vdW-DF2 made the structures and vibrations, from starts that learned potentials proposed, and r²SCAN+rVV10, optB88-vdW and RPBE are single points on those structures. optB88-vdW is close kin to rev-vdW-DF2, so their agreement shows little, and RPBE has no dispersion, so it binds large fragments too weakly. A star marks what is adsorbed. Each fragment is alone in its cell on a clean face, where a film that grows is crowded and rough. Energies are electronic, with no zero-point energy unless they say so. Against 9 binding energies of H, O and small molecules on Ru, Rh and Ir, derived from measurements, the mean absolute error was 0.33 eV (29% of the mean size) in rev-vdW-DF2, 0.49 (43%) in r²SCAN+rVV10, 0.33 (29%) in optB88-vdW and 0.29 (25%) in RPBE. In rev-vdW-DF2, all of them were too strong. RPBE's error is mostly that of NH₃ and two alkanes, which it binds too weakly or not at all. In rev-vdW-DF2, 7 differences between them of over 0.2 eV (0.61 on average) were 25% off, and 100% had the right sign. So rev-vdW-DF2 missed our pass mark (0.2 eV and 25%, with differences under 50% off and 85% right in sign). Trends between faces are barely tested. No measured case had a halogen, a precursor or a large ligand, or was on Mo or a compound. In all 26 whole reactions that were checked against tabulated enthalpies (of metal halides, carbonyls and RuO₄), all four methods put the way from the gaseous precursor to the film too far uphill, by a mean 1.6 to 1.9 eV a molecule (47% to 57% of the mean size). Their spread doesn't show this error, and how it's shared among the steps is unknown."], "members": [{"member": "HfN(100)", "r²SCAN+rVV10": -0.16, "optB88-vdW": -0.12, "RPBE": -0.6}, {"member": "HfSi(210)", "rev-vdW-DF2": 0.65, "r²SCAN+rVV10": 0.72, "optB88-vdW": 0.76, "RPBE": 0.73}]}, {"quantity": "the barrier, as the rise from the reactants to the highest of them, the top and the products, in eV", "methods_and_checks": ["Plane-wave PAW DFT. rev-vdW-DF2 made the structures and vibrations, from starts that learned potentials proposed, and r²SCAN+rVV10, optB88-vdW and RPBE are single points on those structures. optB88-vdW is close kin to rev-vdW-DF2, so their agreement shows little, and RPBE has no dispersion, so it binds large fragments too weakly. A star marks what is adsorbed. Each fragment is alone in its cell on a clean face, where a film that grows is crowded and rough. Energies are electronic, with no zero-point energy unless they say so. Against 15 barriers of small molecules on Ru, Rh, Ir and NiAl, derived from measurements (three are those of functionals that match molecular beams, one of them RPBE), the mean absolute error was 0.41 eV (46% of the mean size) in rev-vdW-DF2, 0.50 (55%) in r²SCAN+rVV10, 0.35 (39%) in optB88-vdW and 0.16 (18%) in RPBE. On average rev-vdW-DF2 put the 7 from the gas 0.56 eV (77%) too low, the 5 splittings on the surface 0.29 eV (31%) too low and the 3 recombinations 0.28 eV (22%) too high. In rev-vdW-DF2, 29 differences between them of over 0.2 eV (0.87 on average) were 58% off, and 86% had the right sign. So rev-vdW-DF2 missed our pass mark (0.2 eV and 25%, with differences under 50% off and 85% right in sign). RPBE met it. Trends between faces are barely tested. No measured case had a halogen, a precursor or a large ligand, or was on Mo or a silicide. In all 26 whole reactions that were checked against tabulated enthalpies (of metal halides, carbonyls and RuO₄), all four methods put the way from the gaseous precursor to the film too far uphill, by a mean 1.6 to 1.9 eV a molecule (47% to 57% of the mean size). Their spread doesn't show this error, and how it's shared among the steps is unknown."], "members": [{"member": "HfN(100)", "r²SCAN+rVV10": 0.55, "optB88-vdW": 0.55, "RPBE": 0.54}, {"member": "HfSi(210)", "rev-vdW-DF2": 0.98, "r²SCAN+rVV10": 1.1, "optB88-vdW": 0.99, "RPBE": 0.97}]}]}